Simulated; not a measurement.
{"material": "amorphous B₂Si₂O₇ on 4H-SiC", "family": "amorphous insulators on GaN and silicon carbide", "design": {"channel": "4H-SiC", "host": "B", "guest": "Si", "share": 0.5, "nitrogen": 0}, "what": "one periodic stack of amorphous B₂Si₂O₇ and 4H-SiC(0001), with two interfaces", "formula": "B20C120H24O82Si140", "method": "Quenched from the melt with the learned potential PET-MAD, and partly relaxed in r²SCAN with the channel's inner planes held. The barriers use this stack's line-up, HSE06 edges for the channel, and dielectric-dependent PBE0 edges for the vibrating glass. The channel is two mirrored halves, whose backs are capped with hydrogen and face each other across a gap.", "check_against_measurements": {"summary": "Barriers for holes were compared with 18 photoemission values from three groups, mostly of simple oxides on GaN. A change of insulator within one group's values was 0.63 eV off, against 1.03 eV for predicting no change, but among the metal oxides alone it was hardly better than predicting no change. Barriers for electrons failed the same check (1.6 eV off, no better than no change), and oxynitrides, the interface's own dipole and the other properties are unchecked.", "properties": {"barrier for holes": {"bar": "missed, with an error in a change of 0.63 eV, where 0.5 was allowed and predicting no change gives 1.03", "least_change_taken_as_resolved": "0.65 eV"}}, "failed": {"barrier for electrons": "an error in a change of 1.63 eV, against a bar of 0.50 and 1.60 for predicting no change"}}, "known_limit": "Against 12 measured cases on GaN and SiC, ten of this method's conduction edges were within about 0.8 eV, as often high as low. MgO's was about 3 eV too low, and that of an oxide of Al and Ti 1.5 eV too high. So a change in the barrier for electrons between insulators was no better than predicting none.", "caveats": ["By our own rule, a cell is partly crystallised if its cations' strongest Bragg peak is over half a perfect crystal's. Glassy ones have 0.15 to 0.4 of it, and some lie between.", "The hybrid's gaps of these glasses can miss those of real films by about 2 eV either way. Silica's is 9.9 eV against a measured 8.9 (Afanas'ev and Stesmans, 2000), and MgO's barriers on GaN are 2.3 eV for holes and 0.1 for electrons, against a measured 1.2 and 2.8 (Supardan and colleagues, 2019)."], "against_photoemission": "This very pair wasn't compared. In the check's SiO₂ on 4H-SiC, the insulator's conduction edge over the channel's valence edge is 0.13 eV above one group's measured value, and the barrier for holes is 0.88 eV above one group's measured value. This design may miss by another amount.", "quench_ps": 13.8, "partly_crystallised": false, "strongest_bragg_peak_of_the_cations": 0.233, "barriers_ev": {"electrons": 4.627, "holes": 2.662}, "r2scan_gap_at_one_k_point_ev": 0.842, "largest_force_left_ev_angstrom": 0.072, "structure_from_learned_potential": {"lattice_angstrom": [[9.228, 5.328, 0.0], [-9.228, 5.328, 0.0], [0.0, 0.0, 46.247]], "sites_fractional": [["Si", 0.0025, 0.4998, 0.5906], ["Si", 0.1626, 0.8364, 0.5905], ["Si", 0.9993, 0.0076, 0.5943], ["Si", 0.166, 0.3406, 0.5927], ["Si", 0.3321, 0.6764, 0.5927], ["Si", 0.3313, 0.1615, 0.5929], ["Si", 0.4978, 0.4997, 0.5931], ["Si", 0.669, 0.8374, 0.5949], ["Si", 0.5001, 0.9997, 0.5916], ["Si", 0.6609, 0.3348, 0.5932], ["Si", 0.8372, 0.6701, 0.5934], ["Si", 0.8327, 0.1732, 0.5932], ["C", 0.1649, 0.6701, 0.5779], ["C", 0.3334, 0.9996, 0.5778], ["C", 0.1677, 0.1713, 0.5806], ["C", 0.3341, 0.507, 0.5801], ["C", 0.503, 0.8349, 0.579], ["C", 0.4953, 0.3323, 0.579], ["C", 0.6675, 0.6686, 0.5808], ["C", 0.8324, 0.0042, 0.5803], ["C", 0.6651, 0.17, 0.5797], ["C", 0.8326, 0.5004, 0.58], ["C", 0.9969, 0.8393, 0.5789], ["C", 0.9992, 0.3328, 0.5776], ["Si", 0.1666, 0.6673, 0.5376], ["Si", 0.3336, 0.0001, 0.5376], ["Si", 0.1667, 0.1674, 0.5388], ["Si", 0.3336, 0.5015, 0.5386], ["Si", 0.5008, 0.8332, 0.5382], ["Si", 0.4988, 0.3327, 0.5382], ["Si", 0.6668, 0.6673, 0.5389], ["Si", 0.8331, 0.0006, 0.5388], ["Si", 0.6665, 0.1675, 0.5384], ["Si", 0.8329, 0.5, 0.5384], ["Si", 0.9989, 0.8346, 0.5382], ["Si", 0.9996, 0.3325, 0.5376], ["C", 0.1667, 0.5, 0.5246], ["C", 0.3333, 0.8333, 0.5246], ["C", 0.1667, 1.0, 0.5246], ["C", 0.3333, 0.3333, 0.5246], ["C", 0.5, 0.6667, 0.5246], ["C", 0.5, 0.1667, 0.5246], ["C", 0.6667, 0.5, 0.5246], ["C", 0.8333, 0.8333, 0.5246], ["C", 0.6667, 1.0, 0.5246], ["C", 0.8333, 0.3333, 0.5246], ["C", 0.0, 0.6667, 0.5246], ["C", 0.0, 0.1667, 0.5246], ["Si", 0.1667, 0.5, 0.4837], ["Si", 0.3333, 0.8333, 0.4837], ["Si", 0.1667, 1.0, 0.4837], ["Si", 0.3333, 0.3333, 0.4837], ["Si", 0.5, 0.6667, 0.4837], ["Si", 0.5, 0.1667, 0.4837], ["Si", 0.6667, 0.5, 0.4837], ["Si", 0.8333, 0.8333, 0.4837], ["Si", 0.6667, 1.0, 0.4837], ["Si", 0.8333, 0.3333, 0.4837], ["Si", 0.0, 0.6667, 0.4837], ["Si", 0.0, 0.1667, 0.4837], ["C", 0.1667, 0.6667, 0.47], ["C", 0.3333, 0.0, 0.47], ["C", 0.1667, 0.1667, 0.47], ["C", 0.3333, 0.5, 0.47], ["C", 0.5, 0.8333, 0.47], ["C", 0.5, 0.3333, 0.47], ["C", 0.6667, 0.6667, 0.47], ["C", 0.8333, 0.0, 0.47], ["C", 0.6667, 0.1667, 0.47], ["C", 0.8333, 0.5, 0.47], ["C", 0.0, 0.8333, 0.47], ["C", 0.0, 0.3333, 0.47], ["Si", 0.1667, 0.6667, 0.4292], ["Si", 0.3333, 0.0, 0.4292], ["Si", 0.1667, 0.1667, 0.4292], ["Si", 0.3333, 0.5, 0.4292], ["Si", 0.5, 0.8333, 0.4292], ["Si", 0.5, 0.3333, 0.4292], ["Si", 0.6667, 0.6667, 0.4292], ["Si", 0.8333, 0.0, 0.4292], ["Si", 0.6667, 0.1667, 0.4292], ["Si", 0.8333, 0.5, 0.4292], ["Si", 0.0, 0.8333, 0.4292], ["Si", 0.0, 0.3333, 0.4292], ["C", 1.0, 0.5, 0.4157], ["C", 0.1667, 0.8333, 0.4157], ["C", 0.0, 0.0, 0.4157], ["C", 0.1667, 0.3333, 0.4157], ["C", 0.3333, 0.6667, 0.4157], ["C", 0.3333, 0.1667, 0.4157], ["C", 0.5, 0.5, 0.4157], ["C", 0.6667, 0.8333, 0.4157], ["C", 0.5, 1.0, 0.4157], ["C", 0.6667, 0.3333, 0.4157], ["C", 0.8333, 0.6667, 0.4157], ["C", 0.8333, 0.1667, 0.4157], ["Si", 1.0, 0.5, 0.3748], ["Si", 0.1667, 0.8333, 0.3748], ["Si", 0.0, 0.0, 0.3748], ["Si", 0.1667, 0.3333, 0.3748], ["Si", 0.3333, 0.6667, 0.3748], ["Si", 0.3333, 0.1667, 0.3748], ["Si", 0.5, 0.5, 0.3748], ["Si", 0.6667, 0.8333, 0.3748], ["Si", 0.5, 1.0, 0.3748], ["Si", 0.6667, 0.3333, 0.3748], ["Si", 0.8333, 0.6667, 0.3748], ["Si", 0.8333, 0.1667, 0.3748], ["C", 0.1667, 0.6667, 0.3611], ["C", 0.3333, 0.0, 0.3611], ["C", 0.1667, 0.1667, 0.3611], ["C", 0.3333, 0.5, 0.3611], ["C", 0.5, 0.8333, 0.3611], ["C", 0.5, 0.3333, 0.3611], ["C", 0.6667, 0.6667, 0.3611], ["C", 0.8333, 0.0, 0.3611], ["C", 0.6667, 0.1667, 0.3611], ["C", 0.8333, 0.5, 0.3611], ["C", 0.0, 0.8333, 0.3611], ["C", 0.0, 0.3333, 0.3611], ["H", 0.1667, 0.6667, 0.338], ["H", 0.3333, 0.0, 0.338], ["H", 0.1667, 0.1667, 0.338], ["H", 0.3333, 0.5, 0.338], ["H", 0.5, 0.8333, 0.338], ["H", 0.5, 0.3333, 0.338], ["H", 0.6667, 0.6667, 0.338], ["H", 0.8333, 0.0, 0.338], ["H", 0.6667, 0.1667, 0.338], ["H", 0.8333, 0.5, 0.338], ["H", 0.0, 0.8333, 0.338], ["H", 0.0, 0.3333, 0.338], ["Si", 0.9978, 0.4971, 0.0006], ["Si", 0.1732, 0.8392, 0.9998], ["Si", 0.0054, 0.0043, 0.9989], ["Si", 0.16, 0.3324, 0.9996], ["Si", 0.3329, 0.6673, 0.0072], ["Si", 0.3351, 0.1682, 0.0034], ["Si", 0.4986, 0.4934, 0.9997], ["Si", 0.6627, 0.8328, 0.0001], ["Si", 0.4949, 0.9997, 0.0012], ["Si", 0.664, 0.3338, 0.0001], ["Si", 0.8331, 0.67, 0.997], ["Si", 0.8344, 0.1699, 0.9997], ["C", 0.1652, 0.6673, 0.0132], ["C", 0.3324, 0.0007, 0.0157], ["C", 0.1672, 0.1707, 0.0139], ["C", 0.3324, 0.4988, 0.0123], ["C", 0.4984, 0.8345, 0.0149], ["C", 0.5015, 0.3345, 0.0159], ["C", 0.6648, 0.6653, 0.0121], ["C", 0.8335, 0.0001, 0.0121], ["C", 0.6654, 0.1659, 0.0128], ["C", 0.8328, 0.5028, 0.0122], ["C", 0.0016, 0.834, 0.0118], ["C", 0.9986, 0.3335, 0.0152], ["Si", 0.166, 0.6669, 0.0551], ["Si", 0.333, 0.0003, 0.0555], ["Si", 0.1659, 0.1671, 0.0546], ["Si", 0.3331, 0.499, 0.0549], ["Si", 0.5001, 0.8339, 0.0557], ["Si", 0.501, 0.3339, 0.0555], ["Si", 0.6671, 0.6661, 0.0538], ["Si", 0.8339, 0.0003, 0.0538], ["Si", 0.6666, 0.167, 0.0542], ["Si", 0.8328, 0.5006, 0.0538], ["Si", 0.0, 0.8335, 0.0536], ["Si", 0.9993, 0.3327, 0.055], ["C", 0.1667, 0.5, 0.0679], ["C", 0.3333, 0.8333, 0.0679], ["C", 0.1667, 1.0, 0.0679], ["C", 0.3333, 0.3333, 0.0679], ["C", 0.5, 0.6667, 0.0679], ["C", 0.5, 0.1667, 0.0679], ["C", 0.6667, 0.5, 0.0679], ["C", 0.8333, 0.8333, 0.0679], ["C", 0.6667, 1.0, 0.0679], ["C", 0.8333, 0.3333, 0.0679], ["C", 0.0, 0.6667, 0.0679], ["C", 0.0, 0.1667, 0.0679], ["Si", 0.1667, 0.5, 0.1089], ["Si", 0.3333, 0.8333, 0.1089], ["Si", 0.1667, 1.0, 0.1089], ["Si", 0.3333, 0.3333, 0.1089], ["Si", 0.5, 0.6667, 0.1089], ["Si", 0.5, 0.1667, 0.1089], ["Si", 0.6667, 0.5, 0.1089], ["Si", 0.8333, 0.8333, 0.1089], ["Si", 0.6667, 1.0, 0.1089], ["Si", 0.8333, 0.3333, 0.1089], ["Si", 0.0, 0.6667, 0.1089], ["Si", 0.0, 0.1667, 0.1089], ["C", 0.1667, 0.6667, 0.1225], ["C", 0.3333, 0.0, 0.1225], ["C", 0.1667, 0.1667, 0.1225], ["C", 0.3333, 0.5, 0.1225], ["C", 0.5, 0.8333, 0.1225], ["C", 0.5, 0.3333, 0.1225], ["C", 0.6667, 0.6667, 0.1225], ["C", 0.8333, 0.0, 0.1225], ["C", 0.6667, 0.1667, 0.1225], ["C", 0.8333, 0.5, 0.1225], ["C", 0.0, 0.8333, 0.1225], ["C", 0.0, 0.3333, 0.1225], ["Si", 0.1667, 0.6667, 0.1633], ["Si", 0.3333, 0.0, 0.1633], ["Si", 0.1667, 0.1667, 0.1633], ["Si", 0.3333, 0.5, 0.1633], ["Si", 0.5, 0.8333, 0.1633], ["Si", 0.5, 0.3333, 0.1633], ["Si", 0.6667, 0.6667, 0.1633], ["Si", 0.8333, 0.0, 0.1633], ["Si", 0.6667, 0.1667, 0.1633], ["Si", 0.8333, 0.5, 0.1633], ["Si", 0.0, 0.8333, 0.1633], ["Si", 0.0, 0.3333, 0.1633], ["C", 1.0, 0.5, 0.1768], ["C", 0.1667, 0.8333, 0.1768], ["C", 0.0, 0.0, 0.1768], ["C", 0.1667, 0.3333, 0.1768], ["C", 0.3333, 0.6667, 0.1768], ["C", 0.3333, 0.1667, 0.1768], ["C", 0.5, 0.5, 0.1768], ["C", 0.6667, 0.8333, 0.1768], ["C", 0.5, 1.0, 0.1768], ["C", 0.6667, 0.3333, 0.1768], ["C", 0.8333, 0.6667, 0.1768], ["C", 0.8333, 0.1667, 0.1768], ["Si", 1.0, 0.5, 0.2178], ["Si", 0.1667, 0.8333, 0.2178], ["Si", 0.0, 0.0, 0.2178], ["Si", 0.1667, 0.3333, 0.2178], ["Si", 0.3333, 0.6667, 0.2178], ["Si", 0.3333, 0.1667, 0.2178], ["Si", 0.5, 0.5, 0.2178], ["Si", 0.6667, 0.8333, 0.2178], ["Si", 0.5, 1.0, 0.2178], ["Si", 0.6667, 0.3333, 0.2178], ["Si", 0.8333, 0.6667, 0.2178], ["Si", 0.8333, 0.1667, 0.2178], ["C", 0.1667, 0.6667, 0.2314], ["C", 0.3333, 0.0, 0.2314], ["C", 0.1667, 0.1667, 0.2314], ["C", 0.3333, 0.5, 0.2314], ["C", 0.5, 0.8333, 0.2314], ["C", 0.5, 0.3333, 0.2314], ["C", 0.6667, 0.6667, 0.2314], ["C", 0.8333, 0.0, 0.2314], ["C", 0.6667, 0.1667, 0.2314], ["C", 0.8333, 0.5, 0.2314], ["C", 0.0, 0.8333, 0.2314], ["C", 0.0, 0.3333, 0.2314], ["H", 0.1667, 0.6667, 0.2545], ["H", 0.3333, 0.0, 0.2545], ["H", 0.1667, 0.1667, 0.2545], ["H", 0.3333, 0.5, 0.2545], ["H", 0.5, 0.8333, 0.2545], ["H", 0.5, 0.3333, 0.2545], ["H", 0.6667, 0.6667, 0.2545], ["H", 0.8333, 0.0, 0.2545], ["H", 0.6667, 0.1667, 0.2545], ["H", 0.8333, 0.5, 0.2545], ["H", 0.0, 0.8333, 0.2545], ["H", 0.0, 0.3333, 0.2545], ["O", 0.392, 0.2339, 0.7679], ["O", 0.8843, 0.832, 0.9193], ["O", 0.4963, 0.4827, 0.6285], ["O", 0.7526, 0.6816, 0.7234], ["Si", 0.3279, 0.0989, 0.909], ["O", 0.5755, 0.2498, 0.8533], ["Si", 0.9681, 0.4705, 0.6809], ["B", 0.0283, 0.188, 0.703], ["O", 0.3594, 0.7662, 0.7479], ["O", 0.3643, 0.7502, 0.8785], ["O", 0.3519, 0.9737, 0.9235], ["O", 0.8367, 0.1974, 0.628], ["O", 0.6441, 0.6631, 0.9303], ["O", 0.3718, 0.328, 0.861], ["Si", 0.7001, 0.0374, 0.7991], ["O", 0.468, 0.6463, 0.7818], ["Si", 0.2372, 0.9821, 0.6481], ["Si", 0.406, 0.2045, 0.8508], ["O", 0.3949, 0.0288, 0.7481], ["O", 0.0018, 0.1299, 0.6755], ["O", 0.4602, 0.2627, 0.9189], ["O", 0.8316, 0.3112, 0.6726], ["O", 0.5666, 0.7387, 0.7276], ["B", 0.069, 0.4833, 0.8999], ["Si", 0.9855, 0.5546, 0.8461], ["O", 0.7968, 0.7487, 0.8365], ["O", 0.6949, 0.9276, 0.9153], ["Si", 0.5892, 0.7818, 0.9325], ["B", 0.386, 0.4532, 0.8499], ["Si", 0.3877, 0.9017, 0.7679], ["O", 0.8291, 0.0843, 0.7753], ["O", 0.4591, 0.3109, 0.6735], ["O", 0.7226, 0.0578, 0.6694], ["Si", 0.3997, 0.8477, 0.6486], ["O", 0.3237, 0.1308, 0.6281], ["O", 0.8328, 0.681, 0.9617], ["Si", 0.6631, 0.8873, 0.6642], ["O", 0.1849, 0.5929, 0.9135], ["O", 0.6788, 0.8463, 0.6305], ["B", 0.4637, 0.3205, 0.7032], ["Si", 0.9073, 0.4821, 0.7449], ["O", 0.8541, 0.1988, 0.9648], ["O", 0.322, 0.0782, 0.8748], ["O", 0.0987, 0.6041, 0.8195], ["O", 0.8283, 0.4406, 0.8332], ["O", 0.5445, 0.4509, 0.7169], ["O", 0.3237, 0.7028, 0.6277], ["B", 0.431, 0.6152, 0.8105], ["O", 0.9843, 0.7663, 0.8067], ["O", 0.5906, 0.763, 0.8663], ["O", 0.634, 0.8325, 0.9664], ["O", 0.7266, 0.1748, 0.8182], ["Si", 0.0895, 0.7076, 0.7945], ["O", 0.8618, 0.9664, 0.8701], ["B", 0.3244, 0.6899, 0.9045], ["O", 0.1375, 0.3346, 0.9644], ["Si", 0.4883, 0.3131, 0.9519], ["Si", 0.735, 0.8501, 0.8479], ["O", 0.1622, 0.3659, 0.6279], ["O", 0.6399, 0.3379, 0.6285], ["O", 0.4916, 0.812, 0.671], ["Si", 0.9959, 0.3404, 0.9503], ["O", 0.2485, 0.8436, 0.789], ["O", 0.1316, 0.0077, 0.6691], ["O", 0.2095, 0.8524, 0.9652], ["B", 0.0657, 0.067, 0.9363], ["O", 0.0136, 0.6126, 0.7658], ["O", 0.4173, 0.7072, 0.8285], ["O", 0.3546, 0.1737, 0.9687], ["O", 0.0314, 0.0193, 0.9647], ["O", 0.641, 0.3337, 0.965], ["O", 0.86, 0.3242, 0.7583], ["O", 0.7071, 0.5385, 0.6669], ["O", 0.7548, 0.4721, 0.7381], ["O", 0.3562, 0.1622, 0.8173], ["O", 0.8571, 0.675, 0.6284], ["O", 0.1568, 0.8486, 0.6253], ["B", 0.6801, 0.7481, 0.7127], ["O", 0.4976, 0.985, 0.6267], ["B", 0.1941, 0.3702, 0.7364], ["O", 0.9676, 0.6919, 0.8559], ["O", 0.9126, 0.1513, 0.721], ["B", 0.9176, 0.7401, 0.8331], ["B", 0.3424, 0.9356, 0.9515], ["O", 0.4199, 0.7199, 0.9282], ["Si", 0.5701, 0.4137, 0.6492], ["O", 0.7316, 0.8254, 0.6874], ["B", 0.1057, 0.4441, 0.6403], ["B", 0.434, 0.6929, 0.8595], ["Si", 0.4274, 0.6606, 0.7489], ["B", 0.4471, 0.238, 0.7948], ["O", 0.9859, 0.3594, 0.9163], ["O", 0.4183, 0.4868, 0.821], ["O", 0.4783, 0.4523, 0.9651], ["Si", 0.8515, 0.9569, 0.9044], ["O", 0.9933, 0.4943, 0.7152], ["O", 0.5407, 0.967, 0.7848], ["O", 0.0263, 0.4932, 0.6252], ["O", 0.3186, 0.9161, 0.6673], ["O", 0.0264, 0.4849, 0.8726], ["O", 0.1117, 0.468, 0.6692], ["Si", 0.6832, 0.295, 0.8256], ["B", 0.0461, 0.058, 0.658], ["B", 0.3921, 0.1537, 0.745], ["O", 0.1655, 0.2877, 0.7115], ["O", 0.183, 0.0826, 0.9227], ["B", 0.7887, 0.7224, 0.9366], ["O", 0.7177, 0.9304, 0.8204], ["O", 0.9995, 0.0269, 0.6296], ["Si", 0.9242, 0.2163, 0.7537], ["O", 0.0029, 0.4838, 0.9658], ["O", 0.9742, 0.0992, 0.9213], ["O", 0.5949, 0.3139, 0.7985], ["O", 0.3856, 0.1941, 0.7174], ["O", 0.4705, 0.981, 0.9665], ["B", 0.7972, 0.1891, 0.6566], ["O", 0.3696, 0.5405, 0.8683], ["B", 0.8417, 0.6079, 0.6544], ["O", 0.9515, 0.6045, 0.6685], ["O", 0.3122, 0.5027, 0.7367], ["O", 0.0992, 0.3154, 0.7594], ["B", 0.6849, 0.5351, 0.7257]]}, "structure_after_r2scan": {"lattice_angstrom": [[9.228, 5.328, 0.0], [-9.228, 5.328, 0.0], [0.0, 0.0, 46.247]], "sites_fractional": [["Si", 0.0035, 0.4978, 0.5906], ["Si", 0.1636, 0.8342, 0.5903], ["Si", 0.9998, 0.0046, 0.5938], ["Si", 0.1666, 0.3378, 0.5923], ["Si", 0.3328, 0.6742, 0.5924], ["Si", 0.3319, 0.1592, 0.5926], ["Si", 0.498, 0.4963, 0.5932], ["Si", 0.6693, 0.8344, 0.5944], ["Si", 0.5009, 0.9974, 0.5913], ["Si", 0.6617, 0.3322, 0.5927], ["Si", 0.8382, 0.6672, 0.5934], ["Si", 0.833, 0.1705, 0.593], ["C", 0.1654, 0.6682, 0.5778], ["C", 0.3343, 0.9976, 0.5777], ["C", 0.1684, 0.1692, 0.5803], ["C", 0.335, 0.5048, 0.5801], ["C", 0.5036, 0.8328, 0.5787], ["C", 0.4958, 0.3301, 0.5787], ["C", 0.6678, 0.6657, 0.5809], ["C", 0.8328, 0.0019, 0.5801], ["C", 0.6656, 0.1677, 0.5794], ["C", 0.8335, 0.4981, 0.5798], ["C", 0.9974, 0.8366, 0.5788], ["C", 0.9993, 0.3306, 0.5775], ["Si", 0.1667, 0.6671, 0.5376], ["Si", 0.3338, 0.9998, 0.5376], ["Si", 0.1668, 0.1671, 0.5387], ["Si", 0.334, 0.5012, 0.5386], ["Si", 0.5009, 0.8328, 0.5382], ["Si", 0.4988, 0.3323, 0.5382], ["Si", 0.6669, 0.6667, 0.5391], ["Si", 0.8331, 0.0002, 0.5388], ["Si", 0.6665, 0.167, 0.5384], ["Si", 0.8331, 0.4995, 0.5385], ["Si", 0.9988, 0.834, 0.5382], ["Si", 0.9996, 0.3321, 0.5377], ["C", 0.1667, 0.5, 0.5246], ["C", 0.3333, 0.8333, 0.5246], ["C", 0.1667, 1.0, 0.5246], ["C", 0.3333, 0.3333, 0.5246], ["C", 0.5, 0.6667, 0.5246], ["C", 0.5, 0.1667, 0.5246], ["C", 0.6667, 0.5, 0.5246], ["C", 0.8333, 0.8333, 0.5246], ["C", 0.6667, 1.0, 0.5246], ["C", 0.8333, 0.3333, 0.5246], ["C", 0.0, 0.6667, 0.5246], ["C", 0.0, 0.1667, 0.5246], ["Si", 0.1667, 0.5, 0.4837], ["Si", 0.3333, 0.8333, 0.4837], ["Si", 0.1667, 1.0, 0.4837], ["Si", 0.3333, 0.3333, 0.4837], ["Si", 0.5, 0.6667, 0.4837], ["Si", 0.5, 0.1667, 0.4837], ["Si", 0.6667, 0.5, 0.4837], ["Si", 0.8333, 0.8333, 0.4837], ["Si", 0.6667, 1.0, 0.4837], ["Si", 0.8333, 0.3333, 0.4837], ["Si", 0.0, 0.6667, 0.4837], ["Si", 0.0, 0.1667, 0.4837], ["C", 0.1667, 0.6667, 0.47], ["C", 0.3333, 0.0, 0.47], ["C", 0.1667, 0.1667, 0.47], ["C", 0.3333, 0.5, 0.47], ["C", 0.5, 0.8333, 0.47], ["C", 0.5, 0.3333, 0.47], ["C", 0.6667, 0.6667, 0.47], ["C", 0.8333, 0.0, 0.47], ["C", 0.6667, 0.1667, 0.47], ["C", 0.8333, 0.5, 0.47], ["C", 0.0, 0.8333, 0.47], ["C", 0.0, 0.3333, 0.47], ["Si", 0.1667, 0.6667, 0.4292], ["Si", 0.3333, 0.0, 0.4292], ["Si", 0.1667, 0.1667, 0.4292], ["Si", 0.3333, 0.5, 0.4292], ["Si", 0.5, 0.8333, 0.4292], ["Si", 0.5, 0.3333, 0.4292], ["Si", 0.6667, 0.6667, 0.4292], ["Si", 0.8333, 0.0, 0.4292], ["Si", 0.6667, 0.1667, 0.4292], ["Si", 0.8333, 0.5, 0.4292], ["Si", 0.0, 0.8333, 0.4292], ["Si", 0.0, 0.3333, 0.4292], ["C", 1.0, 0.5, 0.4157], ["C", 0.1667, 0.8333, 0.4157], ["C", 0.0, 0.0, 0.4157], ["C", 0.1667, 0.3333, 0.4157], ["C", 0.3333, 0.6667, 0.4157], ["C", 0.3333, 0.1667, 0.4157], ["C", 0.5, 0.5, 0.4157], ["C", 0.6667, 0.8333, 0.4157], ["C", 0.5, 1.0, 0.4157], ["C", 0.6667, 0.3333, 0.4157], ["C", 0.8333, 0.6667, 0.4157], ["C", 0.8333, 0.1667, 0.4157], ["Si", 1.0, 0.5, 0.3748], ["Si", 0.1667, 0.8333, 0.3748], ["Si", 0.0, 0.0, 0.3748], ["Si", 0.1667, 0.3333, 0.3748], ["Si", 0.3333, 0.6667, 0.3748], ["Si", 0.3333, 0.1667, 0.3748], ["Si", 0.5, 0.5, 0.3748], ["Si", 0.6667, 0.8333, 0.3748], ["Si", 0.5, 1.0, 0.3748], ["Si", 0.6667, 0.3333, 0.3748], ["Si", 0.8333, 0.6667, 0.3748], ["Si", 0.8333, 0.1667, 0.3748], ["C", 0.1667, 0.6667, 0.3611], ["C", 0.3333, 0.0, 0.3611], ["C", 0.1667, 0.1667, 0.3611], ["C", 0.3333, 0.5, 0.3611], ["C", 0.5, 0.8333, 0.3611], ["C", 0.5, 0.3333, 0.3611], ["C", 0.6667, 0.6667, 0.3611], ["C", 0.8333, 0.0, 0.3611], ["C", 0.6667, 0.1667, 0.3611], ["C", 0.8333, 0.5, 0.3611], ["C", 0.0, 0.8333, 0.3611], ["C", 0.0, 0.3333, 0.3611], ["H", 0.1667, 0.6667, 0.338], ["H", 0.3333, 0.0, 0.338], ["H", 0.1667, 0.1667, 0.338], ["H", 0.3333, 0.5, 0.338], ["H", 0.5, 0.8333, 0.338], ["H", 0.5, 0.3333, 0.338], ["H", 0.6667, 0.6667, 0.338], ["H", 0.8333, 0.0, 0.338], ["H", 0.6667, 0.1667, 0.338], ["H", 0.8333, 0.5, 0.338], ["H", 0.0, 0.8333, 0.338], ["H", 0.0, 0.3333, 0.338], ["Si", 0.9977, 0.496, 0.0002], ["Si", 0.1728, 0.8373, 0.9996], ["Si", 0.0061, 0.0029, 0.9983], ["Si", 0.1601, 0.3312, 0.9994], ["Si", 0.3332, 0.6665, 0.0068], ["Si", 0.3346, 0.1666, 0.0029], ["Si", 0.4985, 0.4918, 0.9991], ["Si", 0.6613, 0.8302, 0.9992], ["Si", 0.4949, 0.9981, 0.0011], ["Si", 0.664, 0.3324, 0.9999], ["Si", 0.8334, 0.6688, 0.9967], ["Si", 0.8341, 0.1685, 0.9992], ["C", 0.165, 0.6657, 0.0132], ["C", 0.3321, 0.9996, 0.0156], ["C", 0.167, 0.1692, 0.0137], ["C", 0.3327, 0.4979, 0.0121], ["C", 0.4991, 0.8334, 0.0148], ["C", 0.5011, 0.3332, 0.0157], ["C", 0.6648, 0.6641, 0.0118], ["C", 0.8332, 0.9984, 0.0114], ["C", 0.6655, 0.165, 0.0126], ["C", 0.8329, 0.5017, 0.0119], ["C", 0.0015, 0.8329, 0.0117], ["C", 0.9983, 0.3323, 0.015], ["Si", 0.1659, 0.6666, 0.055], ["Si", 0.3329, 0.0001, 0.0552], ["Si", 0.1658, 0.1669, 0.0543], ["Si", 0.3333, 0.499, 0.0547], ["Si", 0.5002, 0.8337, 0.0555], ["Si", 0.501, 0.3337, 0.0552], ["Si", 0.6669, 0.6658, 0.0535], ["Si", 0.8338, 0.9997, 0.0534], ["Si", 0.6664, 0.1667, 0.054], ["Si", 0.8327, 0.5003, 0.0536], ["Si", 0.0002, 0.8334, 0.0534], ["Si", 0.9991, 0.3324, 0.0548], ["C", 0.1667, 0.5, 0.0679], ["C", 0.3333, 0.8333, 0.0679], ["C", 0.1667, 1.0, 0.0679], ["C", 0.3333, 0.3333, 0.0679], ["C", 0.5, 0.6667, 0.0679], ["C", 0.5, 0.1667, 0.0679], ["C", 0.6667, 0.5, 0.0679], ["C", 0.8333, 0.8333, 0.0679], ["C", 0.6667, 1.0, 0.0679], ["C", 0.8333, 0.3333, 0.0679], ["C", 0.0, 0.6667, 0.0679], ["C", 0.0, 0.1667, 0.0679], ["Si", 0.1667, 0.5, 0.1089], ["Si", 0.3333, 0.8333, 0.1089], ["Si", 0.1667, 1.0, 0.1089], ["Si", 0.3333, 0.3333, 0.1089], ["Si", 0.5, 0.6667, 0.1089], ["Si", 0.5, 0.1667, 0.1089], ["Si", 0.6667, 0.5, 0.1089], ["Si", 0.8333, 0.8333, 0.1089], ["Si", 0.6667, 1.0, 0.1089], ["Si", 0.8333, 0.3333, 0.1089], ["Si", 0.0, 0.6667, 0.1089], ["Si", 0.0, 0.1667, 0.1089], ["C", 0.1667, 0.6667, 0.1225], ["C", 0.3333, 0.0, 0.1225], ["C", 0.1667, 0.1667, 0.1225], ["C", 0.3333, 0.5, 0.1225], ["C", 0.5, 0.8333, 0.1225], ["C", 0.5, 0.3333, 0.1225], ["C", 0.6667, 0.6667, 0.1225], ["C", 0.8333, 0.0, 0.1225], ["C", 0.6667, 0.1667, 0.1225], ["C", 0.8333, 0.5, 0.1225], ["C", 0.0, 0.8333, 0.1225], ["C", 0.0, 0.3333, 0.1225], ["Si", 0.1667, 0.6667, 0.1633], ["Si", 0.3333, 0.0, 0.1633], ["Si", 0.1667, 0.1667, 0.1633], ["Si", 0.3333, 0.5, 0.1633], ["Si", 0.5, 0.8333, 0.1633], ["Si", 0.5, 0.3333, 0.1633], ["Si", 0.6667, 0.6667, 0.1633], ["Si", 0.8333, 0.0, 0.1633], ["Si", 0.6667, 0.1667, 0.1633], ["Si", 0.8333, 0.5, 0.1633], ["Si", 0.0, 0.8333, 0.1633], ["Si", 0.0, 0.3333, 0.1633], ["C", 1.0, 0.5, 0.1768], ["C", 0.1667, 0.8333, 0.1768], ["C", 0.0, 0.0, 0.1768], ["C", 0.1667, 0.3333, 0.1768], ["C", 0.3333, 0.6667, 0.1768], ["C", 0.3333, 0.1667, 0.1768], ["C", 0.5, 0.5, 0.1768], ["C", 0.6667, 0.8333, 0.1768], ["C", 0.5, 1.0, 0.1768], ["C", 0.6667, 0.3333, 0.1768], ["C", 0.8333, 0.6667, 0.1768], ["C", 0.8333, 0.1667, 0.1768], ["Si", 1.0, 0.5, 0.2178], ["Si", 0.1667, 0.8333, 0.2178], ["Si", 0.0, 0.0, 0.2178], ["Si", 0.1667, 0.3333, 0.2178], ["Si", 0.3333, 0.6667, 0.2178], ["Si", 0.3333, 0.1667, 0.2178], ["Si", 0.5, 0.5, 0.2178], ["Si", 0.6667, 0.8333, 0.2178], ["Si", 0.5, 1.0, 0.2178], ["Si", 0.6667, 0.3333, 0.2178], ["Si", 0.8333, 0.6667, 0.2178], ["Si", 0.8333, 0.1667, 0.2178], ["C", 0.1667, 0.6667, 0.2314], ["C", 0.3333, 0.0, 0.2314], ["C", 0.1667, 0.1667, 0.2314], ["C", 0.3333, 0.5, 0.2314], ["C", 0.5, 0.8333, 0.2314], ["C", 0.5, 0.3333, 0.2314], ["C", 0.6667, 0.6667, 0.2314], ["C", 0.8333, 0.0, 0.2314], ["C", 0.6667, 0.1667, 0.2314], ["C", 0.8333, 0.5, 0.2314], ["C", 0.0, 0.8333, 0.2314], ["C", 0.0, 0.3333, 0.2314], ["H", 0.1667, 0.6667, 0.2545], ["H", 0.3333, 0.0, 0.2545], ["H", 0.1667, 0.1667, 0.2545], ["H", 0.3333, 0.5, 0.2545], ["H", 0.5, 0.8333, 0.2545], ["H", 0.5, 0.3333, 0.2545], ["H", 0.6667, 0.6667, 0.2545], ["H", 0.8333, 0.0, 0.2545], ["H", 0.6667, 0.1667, 0.2545], ["H", 0.8333, 0.5, 0.2545], ["H", 0.0, 0.8333, 0.2545], ["H", 0.0, 0.3333, 0.2545], ["O", 0.4009, 0.1865, 0.7671], ["O", 0.8906, 0.8279, 0.9185], ["O", 0.4945, 0.4738, 0.6284], ["O", 0.7603, 0.6654, 0.721], ["Si", 0.3324, 0.0911, 0.9085], ["O", 0.5918, 0.2198, 0.8523], ["Si", 0.9691, 0.4625, 0.6813], ["B", 0.036, 0.1804, 0.7019], ["O", 0.361, 0.7248, 0.751], ["O", 0.3704, 0.729, 0.8737], ["O", 0.3532, 0.965, 0.9234], ["O", 0.8373, 0.1927, 0.6278], ["O", 0.65, 0.6596, 0.9292], ["O", 0.4096, 0.3204, 0.8613], ["Si", 0.7178, 0.0059, 0.7978], ["O", 0.5009, 0.618, 0.7798], ["Si", 0.2409, 0.9792, 0.6479], ["Si", 0.4261, 0.1871, 0.8505], ["O", 0.4185, 0.994, 0.7449], ["O", 0.0038, 0.1258, 0.6742], ["O", 0.4622, 0.2554, 0.9188], ["O", 0.8329, 0.3038, 0.6726], ["O", 0.5714, 0.7191, 0.7255], ["B", 0.0775, 0.4616, 0.8971], ["Si", 0.9992, 0.5169, 0.8436], ["O", 0.8225, 0.7304, 0.8429], ["O", 0.7023, 0.9234, 0.9144], ["Si", 0.5928, 0.7764, 0.931], ["B", 0.4248, 0.4441, 0.8496], ["Si", 0.403, 0.8729, 0.7679], ["O", 0.8422, 0.0699, 0.773], ["O", 0.4643, 0.2988, 0.6735], ["O", 0.7267, 0.0498, 0.6691], ["Si", 0.4039, 0.845, 0.6484], ["O", 0.325, 0.1276, 0.6278], ["O", 0.8359, 0.6794, 0.9615], ["Si", 0.6661, 0.8793, 0.6639], ["O", 0.1917, 0.5787, 0.9094], ["O", 0.6791, 0.8399, 0.6299], ["B", 0.4788, 0.3002, 0.7032], ["Si", 0.9227, 0.4781, 0.7462], ["O", 0.8543, 0.1976, 0.9644], ["O", 0.3311, 0.0646, 0.8746], ["O", 0.1152, 0.5828, 0.8174], ["O", 0.8448, 0.4047, 0.8292], ["O", 0.5574, 0.4288, 0.7174], ["O", 0.3263, 0.7009, 0.6274], ["B", 0.4661, 0.5954, 0.8087], ["O", 0.007, 0.7551, 0.8105], ["O", 0.6073, 0.7609, 0.8642], ["O", 0.6262, 0.8221, 0.9655], ["O", 0.7395, 0.1315, 0.8201], ["Si", 0.1085, 0.6986, 0.7953], ["O", 0.8738, 0.9645, 0.8691], ["B", 0.3312, 0.6757, 0.9003], ["O", 0.1383, 0.3334, 0.9642], ["Si", 0.4885, 0.3097, 0.9515], ["Si", 0.7565, 0.8359, 0.8471], ["O", 0.1629, 0.3611, 0.6275], ["O", 0.6412, 0.3334, 0.6279], ["O", 0.4951, 0.8068, 0.6706], ["Si", 0.9969, 0.3388, 0.9501], ["O", 0.2678, 0.8346, 0.7893], ["O", 0.1325, 0.0017, 0.6686], ["O", 0.209, 0.8474, 0.965], ["B", 0.0706, 0.0616, 0.9356], ["O", 0.0299, 0.6149, 0.7657], ["O", 0.4382, 0.6837, 0.8251], ["O", 0.3548, 0.1713, 0.9682], ["O", 0.0369, 0.0164, 0.9641], ["O", 0.6411, 0.3311, 0.9648], ["O", 0.8878, 0.3248, 0.7603], ["O", 0.7069, 0.533, 0.666], ["O", 0.768, 0.4653, 0.7409], ["O", 0.369, 0.1431, 0.8176], ["O", 0.862, 0.6702, 0.6282], ["O", 0.16, 0.8466, 0.625], ["B", 0.6869, 0.7315, 0.7108], ["O", 0.5011, 0.9818, 0.6265], ["B", 0.2096, 0.3445, 0.7359], ["O", 0.9775, 0.6459, 0.857], ["O", 0.9232, 0.1568, 0.7196], ["B", 0.9372, 0.7147, 0.8367], ["B", 0.3422, 0.9293, 0.9514], ["O", 0.4257, 0.7136, 0.9244], ["Si", 0.5699, 0.4056, 0.649], ["O", 0.7365, 0.8138, 0.6859], ["B", 0.1067, 0.4388, 0.6401], ["B", 0.4522, 0.6778, 0.8566], ["Si", 0.4422, 0.6318, 0.7486], ["B", 0.4587, 0.1979, 0.794], ["O", 0.9881, 0.3513, 0.916], ["O", 0.4672, 0.4768, 0.821], ["O", 0.4784, 0.4495, 0.9645], ["Si", 0.8587, 0.9536, 0.9033], ["O", 0.9985, 0.4879, 0.7153], ["O", 0.5577, 0.9354, 0.784], ["O", 0.0302, 0.4909, 0.625], ["O", 0.3227, 0.9136, 0.6669], ["O", 0.0422, 0.4416, 0.8688], ["O", 0.1122, 0.4605, 0.6691], ["Si", 0.6976, 0.2552, 0.8245], ["B", 0.0476, 0.0518, 0.6572], ["B", 0.413, 0.1183, 0.7432], ["O", 0.1765, 0.2646, 0.7106], ["O", 0.186, 0.0745, 0.9216], ["B", 0.7941, 0.7195, 0.9359], ["O", 0.7478, 0.8951, 0.8157], ["O", 0.0007, 0.0204, 0.6289], ["Si", 0.9404, 0.2094, 0.7535], ["O", 0.0034, 0.4823, 0.9653], ["O", 0.9802, 0.095, 0.9206], ["O", 0.6066, 0.2605, 0.7966], ["O", 0.4132, 0.1688, 0.7161], ["O", 0.4701, 0.9761, 0.9665], ["B", 0.7997, 0.182, 0.6566], ["O", 0.3975, 0.5289, 0.8666], ["B", 0.8427, 0.6013, 0.6543], ["O", 0.9503, 0.5948, 0.6687], ["O", 0.3318, 0.4737, 0.7361], ["O", 0.1154, 0.2934, 0.759], ["B", 0.6959, 0.5204, 0.7264]]}, "definitions": "The barrier for holes is the channel's valence edge less the insulator's, and that for electrons is the insulator's conduction edge less the channel's. By our own rule, the glass's valence edge passes over one filled level for every 20 anions, which in oxides usually puts it 0.2 to 0.7 eV under the highest, and with nitrogen can put it further. Its conduction edge passes over up to as many empty levels that are spread over fewer than ten atoms.", "run_times": ["r²SCAN and HSE06 on the channel's crystal (8 atoms): 8 s on 16 vCPUs (Intel Xeon).", "melt, quench and vibrations of the glass with PET-MAD, 6 runs (121 atoms): 1,122 to 1,188 s each on 4 vCPUs (Intel Xeon).", "r²SCAN relaxation of the glass in the DFT code, 6 runs (121 atoms): 136 to 361 s each on 16 vCPUs (AMD EPYC, Intel Xeon).", "levels of the glass in the DFT code, once with HSE06 and twice with dielectric-dependent PBE0, 6 runs (121 atoms): 180 to 384 s each on 16 vCPUs (AMD EPYC, Intel Xeon).", "melt and quench of the insulator on the channel with PET-MAD, 10 runs (290 atoms): 1,179 to 2,809 s each on 16 vCPUs (AMD EPYC).", "r²SCAN relaxation of the stack in the DFT code, 10 runs (386 atoms): 188 to 384 s each on 16 vCPUs (AMD EPYC, Intel Xeon)."]}